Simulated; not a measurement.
{"formula": "TbCo4B", "space_group": "P6/mmm", "property": "magnetic moments under pressure", "method": {"name": "r²SCAN, from cells of slightly less and more volume with the shape and atoms relaxed, at 0 K", "program": "our DFT code", "known_error": "In our tests of r²SCAN on three strongly magnetic metals, the net moment's fall with pressure was within 12% of the measured one in two of them, but three times too small in YFe₂, and in 29 crystals whose d ln m/d ln V was 1 or more, another meta-GGA found no magnetic order in half, and typically differed by a factor of two in the rest; none of those tests used our PAW files with 4f in the core."}, "notes": ["The remaining notes are on the crystal's structure and ground state.", "Tb is calculated as trivalent, with its 4f electrons held in the core, so their moment and levels are left out. Its PAW file is pslibrary's, regenerated with an added f projector that was set by agreement with VASP.", "r²SCAN puts the magnetic metals Cr, Fe and Co too low in energy beside many of their compounds, so one that has been made can seem unstable, most of all where that element is among its competing phases.", "r²SCAN can give a metal moments that are too large, or that the real one lacks, and can choose the wrong order."], "caution": "The crystal's structure or ground state is in some doubt; see the notes after the results.", "structure": {"cell": {"a": 5.019, "c": 6.76}, "sites": [["Tb", "1a", 0, 0, 0], ["Tb", "1b", 0, 0, 0.5], ["Co", "2c", "1/3", "2/3", 0], ["Co", "6i", 0.5, 0, 0.2861], ["B", "2d", "1/3", "2/3", 0.5]], "relaxed_in": "r²SCAN", "starting_structure": "a calculated one from the Materials Project"}, "values": {"log_moment_slope_with_log_volume": 1.29, "hydrostatic_bulk_modulus_GPa": 166}, "ground_state": {"method": "r²SCAN", "program": "our DFT code", "energy_above_hull_meV_per_atom": 53, "magnetic_order_without_4f_moments": "ferromagnetic", "kind_of_order_is_decided_in_this_method": false}, "notes_on_the_results": {"notes": ["With 2% less and more volume (steps of 0.02 in ln V), and the shape and atoms relaxed, in the same magnetic order, the pressure changes by +3.47 and −3.16 GPa, which is a bulk modulus of 166 GPa. Each 1% of volume changes a by 0.36% and c by 0.27%.", "The integral of the spin density's size, which is 1.06 μB per atom, changes by −2.52% when squeezed and by +2.64% when stretched, so d ln m/d ln V is 1.29. The net moment changes by −0.092 and +0.096 μB per formula unit.", "The remaining notes are on the crystal's structure and ground state.", "The magnetic order is undecided, since no other order was obtained on this structure.", "A distortion to a lower symmetry strains the crystal by up to 1.3% and shifts atoms by up to 0.03 Å, which is averaged out in the structure that is given."]}, "run_times": {"this_property": ["Our DFT code, r²SCAN relaxation in a fixed cell, 6 runs (12 atoms, 576 k-points, spin-polarised): from 30 s (3 steps) to 54 s (4 steps) on 16 vCPUs (AMD EPYC), summing to 4.2 min."]}}